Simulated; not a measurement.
{"formula": "SrPd12Si6", "space_group": "R-3m", "property": "optical response and colour of a metal", "method": {"name": "r²SCAN", "program": "dft", "known_error": "In our tests on 21 metals, its reflectance near 633 nm missed the measured one by 4 percentage points in the median, but by 19 to 28 in copper, TiN and AuAl₂, and in an earlier test by 38 in VN."}, "notes": ["The spectrum is that of independent particles, without local fields or spin–orbit coupling. The free electrons' damping isn't calculated, but taken as 0.1 eV. The transitions between bands are smeared by 0.1 eV, and their lifetimes, which would smooth peaks and dips, are left out.", "A reflectance is a flat surface's at normal incidence, and the colour is that of its mirror reflection in daylight. They and ε are means over polarisations. The film is free-standing and has that mean ε, and the sunlight is AM1.5G. The sphere is far smaller than the wavelength, and a value for a range is a mean over photon energy.", "The lowest plasmon is taken as the first energy at which ε₁ rises through zero with an ε₂ under 2, or under 5 if that zero is sharp. The strongest peak of energy loss can lie far higher. Over 8 eV ε₁ often grazes zero, so the plasmon can be many eV wide, and another zero could have counted. Its energy hasn't been tested against measurement."], "structure": {"cell": {"a": 11.237, "c": 8.409}, "sites": [["Sr", "3a", 0, 0, 0], ["Pd", "18g", 0.3731, 0, 0.5], ["Pd", "18h", 0.0897, 0.9103, 0.3544], ["Si", "18h", 0.1447, 0.8553, 0.6093]], "relaxed_in": "r²SCAN", "starting_structure": "a calculated one from the Alexandria database"}, "values": {"unscreened_plasma_energy_of_free_electrons_eV": 3.14, "least_unscreened_plasma_energy_over_polarisations_eV": 3.06, "polarisation_of_plasmon_and_onset": "none, as they are those of the mean ε", "lowest_plasmon_eV": 17.15, "interband_onset_eV": null, "reflectance_percent": {"450 nm": 46, "550 nm": 51, "633 nm": 51, "650 nm": 52}, "permittivity_at_633_nm": {"ε1": -0.59, "ε2": 16}, "interband_ε2": {"0.5 eV": 57, "0.75 eV": 45, "1 eV": 34, "1.25 eV": 24, "1.5 eV": 23, "2 eV": 16, "3 eV": 9.3, "5 eV": 6.3}, "plasmonic_quality_−ε1/ε2_at_633_nm": 0.04, "colour_CIELAB": {"L*": 77, "a*": -3, "b*": 5, "C*": 6}, "sunlight_absorbed_by_an_opaque_piece_percent": 44, "daylight_through_a_10_nm_film_percent": 29, "width_of_hyperbolic_range_eV": 0.0, "absorption_of_a_small_sphere_in_water_um2_per_um3": {"400 to 700 nm": 21, "700 to 1350 nm": 6.1}, "mean_interband_ε2_from_800_to_2500_nm": 35}, "ground_state": {"method": "r²SCAN", "program": "dft", "energy_above_hull_meV_per_atom": 31, "magnetic_order": "none"}, "notes_on_the_results": {"notes": ["The free electrons' plasma energy is 3.14 eV (3.1 across c and 3.3 along c). The mean ε₁ first rises through zero at 3.57 eV, but with an ε₂ of 7.8 that is too damped to count as a plasmon. The lowest zero that is sharp, or has little loss, is the plasmon at 17.15 eV.", "The mean ε₂ of the transitions between bands is already over 1 at 0.3 eV, the lowest energy that is looked at, so no onset is given. A clear window, in which it stays under 1 just above the plasmon, is looked for only where the plasmon lies under 5 eV.", "At 633 nm, by axis, ε is 0.41 + 18i across c and −2.6 + 13i along c.", "The absorption of a small sphere of it in water has no strong, clear peak between 0.5 and 5 eV, but rises to 62 μm² per μm³ by 5 eV. The sphere's plasmon needs ε₁ near −3.5 and a small ε₂.", "From 3.09 eV to 3.84 eV, ε₁ is negative for one polarisation and positive for another, and that is the widest of several such stretches. But to count as hyperbolic it has to be larger in size than ε₂ in both, and no such range is 0.05 eV wide. Within that stretch it comes nearest at 3.36 eV, where ε is −0.79 + 8.8i across c and 0.82 + 7.5i along c."]}, "run_times": {"this_property": ["r²SCAN single point with independent-particle optics (19 atoms, 6×6×6 k-mesh, 284 bands, k·p interpolation between the k-points): 3.3 min on 4 vCPUs (AMD EPYC)."]}}